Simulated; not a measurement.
{"formula": "SnGeO4", "space_group": "Cmmm", "property": "quasiparticle band gap", "method": {"name": "G₀W₀ from r²SCAN, without phonons or spin–orbit coupling, but for the values that name the coupling", "program": "dft", "known_error": "In our tests on 25 oxides such as SnO₂, CaO and LaAlO₃, G₀W₀ from r²SCAN missed 12 measured band gaps by 0.4 eV on average, either way, and lay 0.3 above 13 edges of absorption."}, "notes": ["For the gap with spin–orbit coupling, each band edge is moved as the coupling moves it in r²SCAN.", "Excitons absorb light below this gap: by some tens of meV in a covalent semiconductor, by up to several tenths of an eV in an oxide, and by 1 to 4 eV where molecular ions or separate groups, such as NO₂⁻ or VO₄³⁻, hold them.", "The DFT code gives the quasiparticle levels, and our own scripts extrapolate them in plane waves and k-points and interpolate them onto a denser mesh of k-points."], "values": {"band_gap_eV": 3.5, "gap_type": "direct", "valence_top_at": "Γ", "conduction_bottom_at": "Γ", "least_direct_gap_eV": 3.5, "numerical_error_eV": 0.06, "quasiparticle_weight_at_valence_top": 0.78, "quasiparticle_weight_at_conduction_bottom": 0.84, "gap_between_the_same_states_in_r²SCAN_eV": 1.83, "gap_between_the_same_states_with_bare_exchange_eV": 11.7, "band_gap_with_spin_orbit_eV": 3.51, "least_direct_gap_with_spin_orbit_eV": 3.51}, "structure": {"cell": {"a": 6.428, "b": 6.545, "c": 3.043}, "sites": [["Sn", "2a", 0, 0, 0], ["Ge", "2c", 0.5, 0, 0.5], ["O", "4h", 0.2084, 0, 0.5], ["O", "4i", 0, 0.3166, 0]], "relaxed_in": "r²SCAN", "starting_structure": "a calculated one from the Open Quantum Materials Database"}, "ground_state": {"method": "r²SCAN", "program": "dft", "energy_above_hull_meV_per_atom": 51, "band_gap_eV": 1.83, "band_gap_with_spin_orbit_eV": 1.84, "magnetic_order": "none"}, "notes_on_the_results": {"notes": ["On 108 k-points, with the screening and the empty bands cut off at 100 eV, G₀W₀'s gap is an unconverged 3.16 eV. Extrapolating the mesh, from 45 and 108 points, changes that by +0.01 eV. Extrapolating the basis, by runs with harder PAW files and cutoffs of up to 400 eV on a coarser mesh, and by a remainder that is fitted to higher cutoffs in small cells, changes it by +0.33 eV. The numerical error is about ±0.06 eV, mostly from the basis.", "Spin–orbit coupling changes r²SCAN's gap by under 0.02 eV."]}, "run_times": {"this_property": ["G₀W₀@r²SCAN quasiparticle energies with their ground state, 6 runs (6 atoms): from 6 s (8 k-points, 171 bands, 100 eV screening cutoff) to 40 s (8 k-points, 1,193 bands, 400 eV screening cutoff) on 4 vCPUs (Intel Xeon), summing to 1.7 min.", "r²SCAN single point with band energies (6 atoms, 128 k-points, bands at 34 k-points): 5 s on 4 vCPUs (Intel Xeon Platinum 8259CL).", "r²SCAN+SOC single point with band energies (6 atoms, 128 k-points, with a search for the band edges over many further k-points): 9 s on 4 vCPUs (Intel Xeon Platinum 8488C).", "Together these used 7.7 vCPU-minutes."]}}